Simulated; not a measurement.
{"formula": "Ba2(O2)F2", "space_group": "C2/m", "property": "orbital make-up of the electronic states", "method": {"name": "r²SCAN, with Löwdin's projections of the states", "program": "our DFT code", "known_error": "In our tests on 61 crystals, our DFT code and VASP agreed within 0.05 eV on a centre and 1 point on a share nine times in ten, but another choice of orbitals often changes a share by 10 to 60% of itself, and typically moves a centre by 0.1 eV, or by 0.3 for an early metal's d and 0.7 for a metal's p."}, "notes": ["Our DFT code projects the states on free atoms' orbitals, made orthogonal by Löwdin's method, and our own script averages over energy, so counts and shares are approximate.", "A shell's centre is the mean energy of the middle 80% of its filled states, over all its element's atoms, and its marks are the means around their 10% and 90% points. Its count includes its share of the bonds, so a formally empty shell has one too.", "What a shell has below the lowest energy that is counted, as in the 2s bands of N, O and F, is left out, so its count can be short.", "Energies are from the valence-band top, and states are counted down to −12 eV, or −17 for Ba 5p. A shell may have gaps between its marks, so its centre is a mean and needn't be a level. Weight in a distant band can pull a mark far out, and the centre too.", "The shares of the highest filled and the lowest empty state are means over any states that are degenerate with them. Those within 0.3 eV can differ, since a flatter band nearby can outweigh that state.", "The rest of the states lies in shells that aren't named, such as most elements' outer s, or in no orbital, as between the atoms. Most metals' empty p shells aren't projected on, so their neighbours' counts and shares take in part of that weight.", "The empty d shell of Ba is projected on for the shares, and not for the counts.", "The d shell of Ba is wide enough to take in part of the neighbours' states, so its weight in the filled states can be too high.", "These states are calculated without spin–orbit coupling, which would split Ba 5p.", "The remaining notes are on the crystal's structure and ground state.", "The gap in r²SCAN is typically 20 to 30% too narrow, by our tests."], "caution": "The crystal's structure or ground state is in some doubt; see the notes after the results.", "values": {"filled_shells": {"Ba 5p": {"electrons_per_atom": 5.9, "centre_eV": -11.34, "lower_mark_eV": -11.7, "upper_mark_eV": -10.1}, "O 2p": {"electrons_per_atom": 4.7, "centre_eV": -2.75, "lower_mark_eV": -5.4, "upper_mark_eV": -0.1}, "F 2p": {"electrons_per_atom": 5.8, "centre_eV": -4.02, "lower_mark_eV": -4.5, "upper_mark_eV": -3.5}}, "shares_within_0.3_eV_of_the_valence_band_top_percent": {"O 2p": 91, "Ba 5d": 5, "F 2p": 1, "the rest": 4}, "shares_within_0.3_eV_of_the_conduction_band_bottom_percent": {"Ba 5d": 42, "O 2p": 38, "F 2p": 2, "the rest": 17}, "shares_of_the_highest_filled_state_percent": {"O 2p": 93, "Ba 5d": 2, "F 2p": 1, "the rest": 4}, "shares_of_the_lowest_empty_state_percent": {"Ba 5d": 46, "O 2p": 36, "F 2p": 1, "the rest": 17}}, "structure": {"cell": {"a": 6.903, "b": 4.712, "c": 6.966, "beta": 93.76}, "sites": [["Ba", "4i", 0.1976, 0, 0.7599], ["O", "4g", 0, 0.342, 0], ["F", "4i", 0.1824, 0, 0.3742]], "relaxed_in": "r²SCAN", "starting_structure": "a calculated one from the Open Quantum Materials Database"}, "ground_state": {"method": "r²SCAN", "program": "our DFT code", "energy_above_hull_meV_per_atom": 43, "magnetic_order": "none"}, "notes_on_the_results": {"notes": ["The highest energy at which Ba 5p holds most of the states is −10.85 eV, and the next band begins 5.45 eV above that.", "The remaining notes are on the crystal's structure and ground state.", "Another structure of this formula, one from OQMD in space group C2/m too but with its atoms arranged differently, lies 25 meV per atom below the crystal."]}, "run_times": {"this_property": ["Our DFT code, r²SCAN single point with density of states, 2 runs (6 atoms, 196 k-points, 1,568-point k-mesh for the density of states): 12 s each on 16 vCPUs (AMD EPYC).", "Of these, the runs added for the analysis of the shells (methods run: r²SCAN) used 3.2 vCPU-minutes.", "Of these, the runs added for the analysis of the band edges (methods run: r²SCAN) used 3.2 vCPU-minutes.", "A calculation may also rest on runs that weren't added for it."]}}